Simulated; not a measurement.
{"formula": "BaRhSi", "space_group": "P4/nmm", "property": "optical response and colour of a metal", "method": {"name": "r²SCAN+rVV10", "program": "dft", "known_error": "In our tests on 21 metals, its reflectance near 633 nm missed the measured one by 4 percentage points in the median, but by 19 to 28 in copper, TiN and AuAl₂, and in an earlier test by 38 in VN."}, "notes": ["The spectrum is that of independent particles, without local fields or spin–orbit coupling. The free electrons' damping isn't calculated, but taken as 0.1 eV. The transitions between bands are smeared by 0.1 eV, and their lifetimes, which would smooth peaks and dips, are left out.", "Local fields would change ε most for light polarised perpendicular to its layers."], "caution": "Some of these results are doubtful; see the notes after them.", "structure": {"origin_choice": 2, "cell": {"a": 4.098, "c": 9.834}, "sites": [["Ba", "2c", 0.25, 0.25, 0.2947], ["Rh", "2a", 0.75, 0.25, 0], ["Si", "2c", 0.25, 0.25, 0.879]], "relaxed_in": "r²SCAN+rVV10", "starting_structure": "a calculated one from the Open Quantum Materials Database"}, "values": {"unscreened_plasma_energy_of_free_electrons_eV": null, "reflectance_percent": null, "colour_CIELAB": null}, "ground_state": {"method": "r²SCAN+rVV10", "program": "dft", "energy_above_hull_meV_per_atom": 0, "magnetic_order": "ferromagnetic", "kind_of_order_is_decided_in_this_method": false}, "notes_on_the_results": {"notes": ["The DFT code's run for the spectrum lost most of the crystal's weak moments, so these figures aren't those of its magnetic state. They aren't given as values.", "The free electrons' plasma energy is 2.80 eV (2.8 across c and 2.7 along c). The mean ε₁ first rises through zero at 0.60 eV, but with an ε₂ of 21 that is too damped to count as a plasmon. The lowest zero that is sharp, or has little loss, is the plasmon at 10.66 eV.", "The transitions between bands give a mean ε₂ of 17 at 0.5 eV, 22 at 1 eV, 10 at 2 eV, 12 at 3 eV and 5.0 at 5 eV. Up to 8 eV, it has local peaks of 23 at 0.9 eV, 12 at 3.0 eV and 5.5 at 5.8 eV. It is already over 1 at 0.3 eV, the lowest energy that is looked at, so no onset is given. A clear window, in which it stays under 1 just above the plasmon, is looked for only where the plasmon lies under 5 eV.", "At 633 nm (1.96 eV) the mean ε is 1.5 + 10i, which carries no surface plasmon at this wavelength, so that the quality −ε₁/ε₂ counts as 0, and a flat surface reflects 39%, as a mean over polarisations. By axis, ε is 2.2 + 13i across c and 0.28 + 5.2i along c. By axis it reflects 44% across c and 30% along c, a contrast of 13 points by the unrounded values.", "It reflects 33% at 450 nm, 35% at 550 nm and 39% at 650 nm, with a dip to 30% at 517 nm. In daylight that is a lightness L* of 66, with a* = 7 (red is positive and green negative) and b* = 2 (yellow is positive and blue negative), for a chroma of 8.", "An opaque piece absorbs 55% of sunlight (AM1.5G), and a free film 10 nm thick, with its ε averaged over directions, would pass 46% of daylight.", "A sphere of it in water, far smaller than the wavelength, has a cross-section for absorption, in μm² for each μm³, of 20 from 400 to 700 nm and 8.6 from 700 to 1350 nm, as means over photon energy. Between 0.5 and 5 eV its most prominent peak is at 4.68 eV, where it is 69 and ε is −0.70 + 4.0i for the polarisation that absorbs most. The sphere's plasmon needs ε₁ near −3.5 and a small ε₂.", "From 800 to 2500 nm the transitions between bands give a mean ε₂ of 19. Within that range their ε₂ is 17 at 0.5 eV, 20 at 0.75 eV, 22 at 1 eV, 18 at 1.25 eV and 17 at 1.5 eV.", "From 2.96 eV to 4.83 eV, ε₁ is negative for one polarisation and positive for another, and that is the widest of several such stretches. But to count as hyperbolic it has to be larger in size than ε₂ in both, and no such range is 0.05 eV wide. Within that stretch it comes nearest at 3.76 eV, where ε is −2.3 + 6.0i across c and 1.7 + 3.9i along c.", "The remaining notes are on the crystal's structure and ground state.", "The magnetic order is undecided, since a rougher run with opposed spins, which are slight within the atomic spheres, ended near or below parallel spins and wasn't followed up. DFT often gives a metal weak moments that the real one lacks, so this one's may not be real."]}, "run_times": {"this_property": ["r²SCAN+rVV10 single point with independent-particle optics (6 atoms, 576 k-points, 66 empty bands, spin-polarised): 16 min on 4 vCPUs (AMD EPYC)."]}}